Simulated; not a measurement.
{"formula": "FeNi14Ru", "space_group": "Amm2", "property": "plasma frequency and Fermi velocity", "method": {"name": "r²SCAN", "program": "The DFT code and BoltzTraP2 26.3.1", "known_error": "In our tests on 28 metals, its plasma frequencies missed the measured ones by 13% in the median and were mostly too high, most of all in the magnets Fe and FeSn, at 1.7 and 2.6 times the measured."}, "notes": ["BoltzTraP2 interpolated the bands from 3848 irreducible k-points. The sums over the Fermi surface are at 300 K, without spin–orbit coupling. The plasma frequency is Drude's, unscreened. All electrons are taken to have one mean free path λ, which isn't calculated. Correlations that make electrons heavier are left out.", "These are the figures of the magnetic order that is given, and can change much with that order.", "The remaining notes are on the crystal's structure and ground state.", "r²SCAN puts the magnetic metals Cr, Fe and Co too low in energy beside many of their compounds, so one that has been made can seem unstable, most of all where that element is among its competing phases.", "r²SCAN can give a metal moments that are too large, or that the real one lacks, and can choose the wrong order."], "caution": "The crystal's structure or ground state is in some doubt; see the notes after the results.", "structure": {"cell": {"a": 8.127, "b": 4.974, "c": 8.624}, "sites": [["Fe", "2a", 0, 0, 0], ["Ni", "2b", 0.5, 0, 0.1682], ["Ni", "2b", 0.5, 0, 0.6678], ["Ni", "4c", 0.2501, 0, 0.8364], ["Ni", "4c", 0.2528, 0, 0.3346], ["Ni", "4d", 0, 0.2483, 0.2492], ["Ni", "4e", 0.5, 0.2502, 0.9166], ["Ni", "8f", 0.2534, 0.2477, 0.0857], ["Ru", "2a", 0, 0, 0.4995]], "relaxed_in": "r²SCAN", "starting_structure": "a calculated one from the Alexandria database"}, "values": {"plasma_frequency_eV": 4.17, "rms_fermi_velocity_1e5_m_per_s": 2.69, "resistivity_times_mean_free_path_1e-16_ohm_m2": 9.9, "lowest_plasma_frequency_eV": 3.72, "highest_plasma_frequency_eV": 4.4, "resistivity_times_mean_free_path_along_best_axis_1e-16_ohm_m2": 8.52, "resistivity_times_mean_free_path_along_worst_axis_1e-16_ohm_m2": 14.2, "spin_polarisation_of_current_percent": 42}, "ground_state": {"method": "r²SCAN", "program": "dft", "energy_above_hull_meV_per_atom": 64, "magnetic_order": "ferromagnetic"}, "notes_on_the_results": {"notes": ["The plasma frequency is 4.40 eV along c, 4.36 along b and 3.72 along a, with a root mean square of 4.17.", "The resistivity times λ is 8.52 × 10⁻¹⁶ Ω m² along c, 8.67 along b and 14.2 along a, with a harmonic mean of 9.90.", "The mean plasma frequency is 3.51 eV for the majority spin and 2.25 eV for the minority spin, which add in squares. In these sums the two spins have 0.16 and 0.84 states per eV and atom, with root-mean-square velocities of 5.63 and 1.58 × 10⁵ m/s. With one relaxation time, the current's spin polarisation is 42%, in favour of the majority spin.", "The remaining notes are on the crystal's structure and ground state.", "The ground state leaves out spin–orbit coupling, which is strong on Ru, and can change or remove the moments, and with them the order and any gap."]}, "run_times": {"this_property": ["r²SCAN single point with band energies, 35 runs (16 atoms, 1,296 k-points, spin-polarised): from 2.9 min (bands at 230 k-points) to 6.1 min (bands at 207 k-points) on 16 vCPUs (Intel Xeon), summing to 2.8 h.", "BoltzTraP2, band interpolation and Boltzmann transport, 4 runs (16 atoms, 34 bands): from 19 s (535 irreducible k-points) to 42 s (1,379 irreducible k-points) on 4 vCPUs (AMD EPYC), summing to 1.9 min.", "BoltzTraP2, band interpolation and Boltzmann transport (16 atoms, 34 bands, 3,848 irreducible k-points): 81 s on 32 vCPUs (AMD EPYC).", "Together these used 46 vCPU-hours."]}}